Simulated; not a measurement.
{"formula": "YScO3", "space_group": "Ibca", "property": "point defect", "of": {"defect": "Cl on O's site", "site": ["O", "16f", 0.1163, 0.1082, 0.1616]}, "method": {"name": "HSE06 supercell at one k-point, with the atoms relaxed from where r²SCAN left them after a search in PBEsol, and corrected for its size, with r²SCAN's changes of energy in a larger supercell of 160 atoms", "program": "VASP 6.6.1, with our DFT code for the band gap and the permittivities, and pydefect 0.10.1 for the correction", "known_error": "Twenty donors' levels were 0.13 eV from measured ones on average, but the eight deeper than 0.1 eV were 0.3 off and the worst 1.2; those tests had no larger supercell and no relaxation in the hybrid."}, "notes": ["Only the nearest neighbours are listed, so longer bonds may be left out. An element's sites are numbered in the order in which the structure lists them.", "The remaining notes are on the crystal's structure and ground state.", "The gap in r²SCAN is typically 20 to 30% too narrow, by our tests."], "caution": "Some of these results are doubtful; see the notes after them.", "structure": {"cell": {"a": 10.187, "b": 10.213, "c": 10.293}, "sites": [["Y", "8d", 0.25, 0.0322, 0], ["Y", "8e", 0, 0.25, 0.0361], ["Sc", "8b", 0.25, 0.25, 0.25], ["Sc", "8c", 0.4626, 0, 0.25], ["O", "16f", 0.1098, 0.1505, 0.8744], ["O", "16f", 0.1163, 0.1082, 0.1616], ["O", "16f", 0.1577, 0.1224, 0.6182]], "relaxed_in": "r²SCAN", "starting_structure": "an ordered model of a disordered alloy, made by putting other elements into a structure from the Materials Project or the Crystallography Open Database and relaxing it with the learned potential PET-OMat"}, "values": {"host_band_gap_eV": 5.64, "stable_charges": [1, 0, -1], "transition_levels": [{"charges": "+1/0", "above_valence_band_eV": 4.84, "below_conduction_band_eV": 0.8}, {"charges": "0/-1", "above_valence_band_eV": 5.26, "below_conduction_band_eV": 0.37}], "capture_of_a_carrier": {"charge_before": 0, "captures": "hole", "zero_phonon_line_eV": 4.84, "relaxation_energy_eV": 1.1, "mean_phonon_energy_meV": 57, "huang_rhys_factor": 19.4, "classical_barrier_to_nonradiative_capture_eV": 3.17, "emission_peak_if_radiative_eV": 3.74, "emission_width_at_300_K_eV": 0.66}}, "ground_state": {"method": "r²SCAN", "program": "our DFT code", "energy_above_hull_meV_per_atom": 38, "magnetic_order": "none"}, "notes_on_the_results": {"notes": ["Charges from +1 to −1 were calculated, in a supercell of 80 atoms whose images lie 10.2 Å apart. There, at one mean-value k-point, away from Γ, VASP relaxed 45 defect structures with PBEsol, and then, with r²SCAN, the best at each charge that the defect held. A relaxation stops, often at its first step in the second functional, once it is predicted to gain under 4 meV more in the first or 8 meV in the second, and that gain is counted. One that runs out of steps may have up to 50 meV left. The size correction (after Kumagai and Oba) uses a static permittivity of 14.6 to 17.7 by axis. Each of three sites of O had its own search through the charges. The numbers here are for the site O2, on which the defect costs least in r²SCAN, to within 0.05 eV, at a charge of 0.", "VASP then relaxed the perfect cell and four of the defect's structures in HSE06, on the same lattice. The perfect cell's atoms moved by up to 0.01 Å, which gained 0.01 eV, and the defect's structures were given the same moves beforehand. The valence-band top is the perfect cell's highest level, moved by r²SCAN's step from its k-point to the true top. The gap of 5.64 eV is HSE06's by our DFT code on r²SCAN's structure, plus the 0.02 eV by which relaxing widened it at the cell's k-point.", "With r²SCAN, VASP also relaxed the states that are stable or nearly so in a larger supercell, of 160 atoms whose images lie 14.4 Å apart, and corrected them likewise. That changed their energies by −0.01 eV at +1, −0.02 eV at 0 and +0.08 eV at −1. HSE06 wasn't run in that cell, and its energies at those charges are given the same changes.", "As the Fermi level rises through the gap, the defect's charge goes from +1 to 0, then −1. (+1/0) lies 4.84 eV above the valence-band top and 0.80 eV below the conduction-band bottom. (0/−1) lies 5.26 eV above the valence-band top and 0.37 eV below the conduction-band bottom.", "Counting from the valence-band top, the study from r²SCAN's energies, in HSE06's gap of 5.62 eV on r²SCAN's structure, has (+1/0) at 4.61 eV; (0/−1) unsettled at 5.27 eV. That study's energy at a charge of 0 isn't plain r²SCAN's, whose self-interaction tends to spread a carrier. The trapped electron's energy is taken from its orbital, as calculated in the same structure without that carrier. Not all of that study's levels are settled.", "At a charge of +1, it has 2 Sc at 2.41 to 2.50 Å, 2 Y at 2.59 to 2.64 Å and 2 O at 2.68 to 2.84 Å, where O had 2 Sc at 2.12 to 2.19 Å, 2 Y at 2.28 Å and 2 O at 2.85 to 2.88 Å, and lies 0.3 Å off the site. At a charge of 0, with one unpaired electron and 76% of the atoms' spin on two Y and one Sc, it has 2 Sc at 2.42 to 2.52 Å, 2 Y at 2.64 Å and 2 O at 2.69 to 2.83 Å, where O had 2 Sc at 2.12 to 2.19 Å, 2 Y at 2.28 Å and 2 O at 2.85 to 2.88 Å, and lies 0.3 Å off the site. At a charge of −1, it has 2 Sc at 2.41 to 2.52 Å, 2 Y at 2.64 to 2.67 Å and 2 O at 2.69 to 2.80 Å, where O had 2 Sc at 2.12 to 2.19 Å, 2 Y at 2.28 Å and 2 O at 2.85 to 2.88 Å, and lies 0.3 Å off the site.", "The defect's own relaxation in HSE06 gained 0.01 eV at +1, 0.02 eV at 0 and 0.02 eV at −1. With self-interaction taken out, the study in r²SCAN traps an electron 1.00 eV from the conduction-band bottom, at a charge of 0. Methods can differ by half an eV or more on such a carrier, even on one structure.", "At a charge of 0 the defect can capture a hole from the valence-band top, which frees 4.84 eV. The atoms then move, by 2.3 amu^½ Å in mass-weighted distance, and give 1.10 eV to phonons, so the emission peaks at 3.74 eV. Of that relaxation, 0.23 eV is the correction for the cell's size, mostly for the ions' polarisation beyond it. The motion and its forces are only those within the cell. By the forces that set off that motion, the phonons' mean energy is 57 meV, and so the Huang–Rhys factor is 19. That makes the band 0.59 eV wide at half its height in the cold, and 0.66 eV at 300 K. The two states' parabolas cross 3.2 eV up, which is the classical barrier to capture without light. Any error in HSE06's gap passes into these energies. Stiff modes rule the phonons' mean energy, so the Huang–Rhys factor is a lower bound. In our one test, HSE06 put the emission of C in GaN 0.6 eV too low.", "The levels on the other sites are only for information, and are from r²SCAN's energies in the first supercell, counted from HSE06's valence-band top. On O1 it costs 0.33 eV more in mid-gap, and has (+1/0) at 4.50 eV; (0/−1) unsettled at 5.20 eV. On O3 it costs 0.72 eV more in mid-gap, and has (+1/0) at 4.61 eV; (0/−1) unsettled at 5.17 eV.", "In the study in r²SCAN, the last electron at a charge of −1 is bound hardly more deeply, if at all, than one that traps itself in the perfect crystal, which gains 0.47 eV with its self-interaction avoided. So it may belong or pass to the host, and that charge may not be stable. HSE06 often makes so wide a gap too narrow, by a few tenths of an eV or, in the widest, by over 2 eV, so levels may lie further from one edge or both than is given, and one just inside the true gap may be missed.", "The remaining notes are on the crystal's structure and ground state.", "Another structure of this formula, one from the Materials Project in space group Pnma, lies 23 meV per atom below the crystal."]}, "run_times": {"this_property": ["Our DFT code, r²SCAN single point (40 atoms, 3×3×3 k-mesh): 17 s on 4 vCPUs (AMD EPYC).", "Our DFT code, HSE06 single point with band energies (40 atoms, 16 k-points, bands at 5 k-points): 5.4 min on 16 vCPUs (Intel Xeon).", "Our DFT code, r²SCAN single point with band energies (40 atoms, 32 k-points, bands at 4 k-points): 28 s on 4 vCPUs (Intel Xeon 6975P-C).", "Our DFT code, r²SCAN DFPT Γ-point phonons, permittivity and Born charges with their ground state (40 atoms, 3×3×3 k-mesh, further k-points of its own for the field's response): 7 s on one H100 GPU.", "pydefect, finite-size charge corrections, 68 runs: 2 to 5 s each on 4 vCPUs (AMD EPYC), summing to 3.1 min.", "Its runs, timed or not, include those on the perfect crystal, and the semilocal search for the defect's structures."]}}